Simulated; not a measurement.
{"formula": "Sr2Pd3CuSi4", "space_group": "P-4m2", "property": "plasma frequency and Fermi velocity", "method": {"name": "r²SCAN", "program": "The DFT code and BoltzTraP2 26.3.1", "known_error": "In our tests on 28 metals, its plasma frequencies missed the measured ones by 13% in the median and were mostly too high, most of all in the magnets Fe and FeSn, at 1.7 and 2.6 times the measured."}, "notes": ["BoltzTraP2 interpolated the bands from 126 irreducible k-points. The sums over the Fermi surface are at 300 K, without spin–orbit coupling. The plasma frequency is Drude's, unscreened. All electrons are taken to have one mean free path λ, which isn't calculated. Correlations that make electrons heavier are left out."], "structure": {"cell": {"a": 4.26, "c": 10.068}, "sites": [["Sr", "2g", 0, 0.5, 0.2499], ["Pd", "1a", 0, 0, 0], ["Pd", "2g", 0, 0.5, 0.624], ["Cu", "1b", 0.5, 0.5, 0], ["Si", "1c", 0.5, 0.5, 0.5], ["Si", "1d", 0, 0, 0.5], ["Si", "2g", 0, 0.5, 0.8783]], "relaxed_in": "r²SCAN", "starting_structure": "a calculated one from the Alexandria database"}, "values": {"plasma_frequency_eV": 5.06, "rms_fermi_velocity_1e5_m_per_s": 6.62, "resistivity_times_mean_free_path_1e-16_ohm_m2": 13.4, "lowest_plasma_frequency_eV": 3.93, "highest_plasma_frequency_eV": 5.53, "resistivity_times_mean_free_path_along_best_axis_1e-16_ohm_m2": 10.7, "resistivity_times_mean_free_path_along_worst_axis_1e-16_ohm_m2": 27.6}, "ground_state": {"method": "r²SCAN", "program": "dft", "energy_above_hull_meV_per_atom": 47, "magnetic_order": "none"}, "notes_on_the_results": {"notes": ["The plasma frequency is 5.53 eV in the ab plane and 3.93 along c, with a root mean square of 5.06. On their own k-mesh, these sums have 0.41 states per eV and atom at the Fermi level.", "The resistivity times λ is 10.7 × 10⁻¹⁶ Ω m² in the ab plane and 27.6 along c, with a harmonic mean of 13.4."]}, "run_times": {"this_property": ["r²SCAN single point with band energies (10 atoms, 256 k-points, bands at 50 k-points): 25 s on 4 vCPUs (AMD EPYC).", "r²SCAN single point with band energies, 2 runs (10 atoms, 256 k-points): 10 s (bands at 126 k-points) and 20 s (bands at 320 k-points) on 16 vCPUs (AMD EPYC).", "BoltzTraP2, band interpolation and Boltzmann transport, 2 runs (10 atoms, 7 bands): 5 s (50 irreducible k-points) and 7 s (126 irreducible k-points) on 4 vCPUs (AMD EPYC).", "Together these used 10 vCPU-minutes."]}}